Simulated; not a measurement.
{"formula": "AgMg2F5", "space_group": "Cmcm", "property": "Seebeck coefficient against doping and temperature", "of": {"carriers": "electrons"}, "method": {"name": "Boltzmann equation at a constant relaxation time, on r²SCAN's bands with spin–orbit coupling", "program": "The DFT code and BoltzTraP2 26.3.1", "known_error": "In our only tests with gaps over 1 eV in r²SCAN, on three oxides and TiCoSb, whose gaps reach 2.2 eV, it fell short of all 14 measured coefficients, typically by a third. Our checks add no k-points between the lines that a note describes, so a value can occasionally be off by several times what they show, above all where many bands cross near an edge, as in a supercell."}, "notes": ["Each mass is that of one parabolic band with as many electrons and the same conductivity or Seebeck coefficient.", "The values without an axis are for grains of all orientations side by side.", "While one sign of carrier conducts, the coefficient depends on how the relaxation time changes with energy, and not on its length. The second set of values has scattering in proportion to the density of states, which in doped crystals missed measurements by more, nearly always falling short, and sometimes had the wrong sign.", "The highest power factor is sought among the dopings of 10¹⁷ to 10²¹ per cm³ that give the coefficient the carriers' own sign, and leave the Fermi level within 0.5 eV of the gap.", "Doping only moves the Fermi level in the static crystal's bands, which is crude at 10²¹ per cm³. Phonon drag and polarons are left out, and whether the crystal can be so doped or so heated isn't calculated.", "The remaining notes are on the crystal's structure and ground state.", "r²SCAN puts Cu's and Ag's filled d levels too high, so such a compound's gap is typically 1 to 2 eV too narrow, and can close."], "caution": "Some of these results are doubtful; see the notes after them.", "values": {"net_doping_per_cm3": [1e+18, 1e+19, 1e+20, 1e+21], "seebeck_coefficient_microvolt_per_K": {"300 K": [-423, -231, -78, null], "600 K": [-513, -317, -139, null], "900 K": [-567, -370, -183, null]}, "seebeck_coefficient_with_scattering_by_density_of_states_microvolt_per_K": {"300 K": [-379, -190, -52, null], "600 K": [-467, -272, -102, null], "900 K": [-519, -322, -140, null]}, "seebeck_coefficient_by_axis_microvolt_per_K": {"a": {"300 K": [-423, -231, -78, null], "600 K": [-514, -318, -139, null], "900 K": [-567, -370, -183, null]}, "b": {"300 K": [-423, -231, -78, null], "600 K": [-513, -317, -138, null], "900 K": [-566, -369, -182, null]}, "c": {"300 K": [-423, -231, -78, null], "600 K": [-513, -317, -138, null], "900 K": [-567, -369, -183, null]}}, "conductivity_over_relaxation_time_1e18_per_ohm_m_s": {"300 K": [0.048, 0.48, 4.7, null], "600 K": [0.047, 0.47, 4.6, null], "900 K": [0.046, 0.46, 4.5, null]}, "conductivity_over_relaxation_time_by_axis_1e18_per_ohm_m_s": {"a": {"300 K": [0.053, 0.53, 5.2, null], "600 K": [0.052, 0.52, 5.1, null], "900 K": [0.051, 0.51, 5.1, null]}, "b": {"300 K": [0.044, 0.44, 4.3, null], "600 K": [0.043, 0.43, 4.2, null], "900 K": [0.042, 0.42, 4.1, null]}, "c": {"300 K": [0.047, 0.47, 4.6, null], "600 K": [0.046, 0.46, 4.5, null], "900 K": [0.045, 0.45, 4.4, null]}}, "fermi_level_above_the_conduction_band_bottom_eV": {"300 K": [-0.06, 0.01, 0.13, null], "600 K": [-0.18, -0.05, 0.11, null], "900 K": [-0.32, -0.13, 0.08, null]}, "conductivity_mass_in_electron_masses": {"300 K": [0.59, 0.59, 0.6, null], "600 K": [0.6, 0.6, 0.61, null], "900 K": [0.61, 0.61, 0.62, null]}, "seebeck_mass_in_electron_masses": {"300 K": [0.58, 0.58, 0.58, null], "600 K": [0.58, 0.58, 0.59, null], "900 K": [0.59, 0.59, 0.59, null]}, "highest_power_factor_over_relaxation_time_1e10_W_per_m_K2_s": {"300 K": 3.2, "600 K": 8.9, "900 K": 16}, "doping_at_that_power_factor_per_cm3": {"300 K": 4e+19, "600 K": 1e+20, "900 K": 2e+20}, "seebeck_coefficient_at_that_power_factor_microvolt_per_K": {"300 K": -130, "600 K": -131, "900 K": -132}, "gap_of_these_bands_eV": 2.73}, "structure": {"cell": {"a": 3.897, "b": 10.141, "c": 10.009}, "sites": [["Ag", "4c", 0, 0.0675, 0.25], ["Mg", "8f", 0, 0.357, 0.0604], ["F", "4c", 0, 0.308, 0.25], ["F", "8f", 0, 0.1759, 0.5348], ["F", "8f", 0, 0.4547, 0.6134]], "relaxed_in": "r²SCAN", "starting_structure": "a calculated one from the Alexandria database"}, "ground_state": {"method": "r²SCAN", "program": "dft", "energy_above_hull_meV_per_atom": 51, "magnetic_order": "none"}, "notes_on_the_results": {"notes": ["The bands have a gap of 2.73 eV, against a gap of 2.78 eV without spin–orbit coupling.", "Within 0.3 eV of their bottom, the conduction bands have minima at Γ (one valley).", "The sums count the calculated bands' states within 1.2 eV of the band edges, with BoltzTraP2's limit on the Fermi function's argument (fd._FD_XMAX) set to 60. For the second set, our script finds the mean squared velocity at each energy in bins of 0.005 meV, on up to eight randomly shifted k-meshes.", "BoltzTraP2 interpolated the bands from 639 k-points that symmetry leaves distinct, and misses further points near the edges by about 1 meV. The crystal's lattice planes lie up to 10.0 Å apart, so each k-point near a band edge was put on a line of 16 across the zone, at right angles to those planes. As a check, the sums were repeated with lines of half as many, and with a Fourier series that is smoother from one line to the next, each time with other random shifts. That changes the given tables of Seebeck coefficients and conductivities by 2% or less, with a coefficient's size taken as at least 86 μV/K and at most 500.", "A null Seebeck coefficient at one doping is where the Fermi level would lie over 0.5 eV beyond the gap, which wasn't calculated."]}, "run_times": {"this_property": ["r²SCAN+SOC single point with band energies, 3 runs (16 atoms, 48 k-points): from 15 s (bands at 27 k-points) to 43 s (bands at 114 k-points) on 16 vCPUs (Intel Xeon), summing to 80 s.", "r²SCAN+SOC single point with band energies, 2 runs (16 atoms, 48 k-points, bands at 243 k-points): 57 to 90 s each on 16 vCPUs (Intel Xeon).", "BoltzTraP2, band interpolation and Boltzmann transport, 3 runs (16 atoms, 8 bands): from 13 s (347 irreducible k-points) to 19 s (639 irreducible k-points) on 4 vCPUs (AMD EPYC), summing to 47 s.", "BoltzTraP2, band interpolation and search for valleys (16 atoms, 8 bands, 159 irreducible k-points): 2 s on 4 vCPUs (Intel Xeon).", "Together these used 64 vCPU-minutes."]}}